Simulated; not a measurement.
{"formula": "K4Ru2OCl10", "space_group": "I4/mmm", "property": "dielectric response", "method": {"name": "r²SCAN perturbation theory for the field, and r²SCAN+rVV10 finite displacements for the vibrations, at 0 K", "program": "dft", "known_error": "In our tests against measurements, in r²SCAN, electronic permittivities under 5, in transition metals' compounds, were typically 10% off (4 crystals), and static ones under 20 were 4% off (85, mostly measured at room temperature)."}, "notes": ["In our tests on crystals that have gaps under 1.5 eV and no Pb or Bi, the electronic permittivity was up to 40% off.", "The indices and the reflectance, at normal incidence, hold well below the gap and above the vibrations, and the polarisability is by Clausius and Mossotti's relation. A single permittivity is a mean over directions, and the single index and the reflectance follow from the mean electronic permittivity. The principal indices are listed lowest first, and the birefringence is their spread.", "Tensors have x along a and y in the plane of a and b, and a Born tensor is that of the atom at its site's listed position, with a row for each direction of the field. An element's sites are numbered in the structure's order.", "The listed frequencies are harmonic, at Γ and transverse, with each degenerate set given once. Stability away from Γ wasn't calculated."], "caution": "Some of these results are doubtful; see the notes after them.", "values": {"static_permittivity": 7.0, "electronic_permittivity": 3.92, "ionic_permittivity": 3.08, "refractive_index": 1.98, "principal_refractive_indices": [1.792, 1.792, 2.312], "birefringence": 0.52, "reflectance_below_the_gap": 0.108, "electronic_polarisability_Å3_per_formula_unit": 49.3, "static_permittivity_tensor": [[6.49, 0, 0], [0, 6.49, 0], [0, 0, 8.02]], "electronic_permittivity_tensor": [[3.21, 0, 0], [0, 3.21, 0], [0, 0, 5.35]], "born_charges_e": [{"site": "K1", "mean": 1.02, "tensor": [[0.67, 0, 0], [0, 1.59, 0], [0, 0, 0.79]]}, {"site": "K2", "mean": 1.34, "tensor": [[1.24, 0, 0], [0, 1.24, 0], [0, 0, 1.54]]}, {"site": "Ru", "mean": 1.64, "tensor": [[1.97, 0, 0], [0, 1.97, 0], [0, 0, 0.99]]}, {"site": "O", "mean": 0.7, "tensor": [[-0.15, 0, 0], [0, -0.15, 0], [0, 0, 2.4]]}, {"site": "Cl1", "mean": -1.16, "tensor": [[-0.4, 0, 0], [0, -0.4, 0], [0, 0, -2.67]]}, {"site": "Cl2", "mean": -0.8, "tensor": [[-0.97, -0.46, 0.01], [-0.46, -0.97, 0.01], [-0.24, -0.24, -0.46]]}], "infrared_active_frequencies_cm-1": [68, 79, 97, 108, 127, 144, 177, 188, 198, 288, 319, 326, 511, 955], "permittivity_that_each_adds": [1.29, 0.13, 0.64, 0.34, 0.08, 0.0, 0.13, 0.06, 0.01, 0.01, 0.21, 0.17, 0.01, 0.01], "other_optical_frequencies_cm-1": [52, 71, 85, 88, 90, 92, 111, 135, 152, 156, 171, 179, 190, 191, 269, 272, 279, 294, 305, 366], "highest_polar_longitudinal_frequency_cm-1": 958}, "structure": {"cell": {"a": 7.055, "c": 16.827}, "sites": [["K", "4c", 0, 0.5, 0], ["K", "4d", 0, 0.5, 0.25], ["Ru", "4e", 0, 0, 0.1059], ["O", "2a", 0, 0, 0], ["Cl", "4e", 0, 0, 0.2436], ["Cl", "16m", 0.2381, 0.2381, 0.114]], "relaxed_in": "r²SCAN+rVV10", "starting_structure": "a calculated one from the Materials Project"}, "ground_state": {"method": "r²SCAN+rVV10", "program": "dft", "energy_above_hull_meV_per_atom": 0, "magnetic_order": "none"}, "notes_on_the_results": {"notes": ["The least direct gap is only 0.75 eV in r²SCAN+rVV10, whose gaps are usually too narrow, so the electronic permittivity and the figures that grow with it may be too large. In our tests r²SCAN's ε∞ was 7% above measurement in GaAs, but 29% in Cu₂O, whose band edge has d states.", "Of the 3.08 that the ions add to the mean permittivity, 1.29 comes from the vibration at 68 cm⁻¹ (kinetic energy 91% K), 0.64 from that at 97 cm⁻¹ (80% K and 13% Ru) and 0.34 from that at 108 cm⁻¹ (61% K, 25% Cl and 11% Ru). The polar vibrations' mean frequency, weighted by what each adds and taken over inverse squares, is 87 cm⁻¹.", "The lowest optical vibration's kinetic energy is 84% Cl, and the highest one's 93% O.", "The structure's symmetry forbids piezoelectricity.", "The remaining notes are on the crystal's structure and ground state.", "At its size, the gap in r²SCAN+rVV10 is typically 20 to 40% too narrow, by our tests, and can be under half the real one."]}, "run_times": {"this_property": ["r²SCAN+rVV10 finite-difference Γ-point phonons with their ground state (17 atoms, 147 k-points): 2.4 min on 16 vCPUs (AMD EPYC).", "r²SCAN DFPT permittivity and Born charges with their ground state (17 atoms, 147 k-points, further k-points of its own for the field's response): 31 s on 16 vCPUs (AMD EPYC).", "Together these used 47 vCPU-minutes."]}}